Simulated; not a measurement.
{"formula": "CrAu8Ga2", "space_group": "C2/m", "property": "relaxed structure and formation energy", "method": {"name": "r²SCAN", "program": "dft", "known_error": "On magnetic metals in our tests, it missed measured formation enthalpies by 0.08 eV per atom and volumes by 2% on average. Its competing phases and elements may have used any of our builds. Put on one zero, their energies agreed within 0.13 meV per atom in nine of ten, but about one magnetic run in fifty ended in another state."}, "notes": ["DFT took every step of the relaxation. No distortion of lower symmetry was looked for, except any that an order of spins or orbitals brings, so the crystal may be unstable against one.", "The values with spin–orbit coupling rest on a further run, with no atom moved and the spins started along c. All the others leave it out.", "The hull is built from a list of measured and predicted phases of these elements, in the same method. Most of those were relaxed by a learned potential and then loosely by DFT, which in a few left the potential's cell as it was.", "In our tests the cohesive energies of 22 transition metals missed by 0.4 eV per atom on average, and a compound carries its elements' errors in proportion.", "The states at the Fermi level are averaged over about 0.1 eV.", "A label such as Au1 counts that element's sites, in the structure's order.", "The formation energy is relative to antiferromagnetic bcc Cr, fcc Au and α-Ga.", "Our list of phases has no other structure of this formula, so none was compared.", "r²SCAN puts the magnetic metals Cr, Fe and Co too low in energy beside many of their compounds, so one that has been made can seem unstable, most of all where that element is among its competing phases. In our tests, the formation energies of CoSb, Co₂P, Zr₂Co, HfCo₂, FeGe, FeSi and Cr₃Si lay about 0.1 to 0.2 eV per atom above measured ones, but those of Pt's alloys with Cr or Fe (CrPt₃, FePt, FePt₃ and Fe₃Pt) lay about as far below.", "r²SCAN can give a metal moments that are too large, or that the real one lacks, and can choose the wrong order."], "caution": "Some of these results are doubtful; see the notes after them.", "values": {"formation_energy_eV_per_atom": -0.074, "energy_above_hull_meV_per_atom": 48, "cohesive_energy_eV_per_atom": 3.4, "band_gap_eV": 0.0, "states_at_fermi_level_per_eV_per_atom": 0.28, "unenhanced_sommerfeld_coefficient_mJ_per_K2_per_mol_of_atoms": 0.67, "density_g_per_cm3": 15.37, "volume_Å3_per_atom": 17.35, "magnetic_order": "ferromagnetic", "kind_of_order_is_decided_in_this_method": false, "net_moment_μB_per_formula_unit": 4.17, "formation_energy_with_spin_orbit_eV_per_atom": -0.08, "band_gap_with_spin_orbit_eV": 0.0, "states_at_fermi_level_with_spin_orbit_per_eV_per_atom": 0.28, "dimensions_of_bonding": 3, "is_polar": false, "nearest_neighbours_Å": {"Au–Ga": 2.66, "Au–Au": 2.84, "Cr–Au": 2.84}, "neighbours": {"Cr": "12 Au at 2.84 to 2.99 Å [cuboctahedron]", "Au1": "3 Ga (2 at 2.66 and 1 at 2.79 Å), 7 Au (5 at 2.85 to 2.87 and 2 at 3.39 Å) and 1 Cr at 2.99 Å", "Au2": "3 Ga (2 at 2.68 and 1 at 2.92 Å), 8 Au at 2.84 to 3.15 Å and 1 Cr at 2.89 Å [cuboctahedron]", "Au3": "3 Ga (2 at 2.77 and 1 at 3.37 Å), 2 Cr at 2.84 Å and 7 Au at 2.86 to 2.99 Å", "Au4": "9 Au (7 at 2.84 to 2.99 and 2 at 3.39 Å), 2 Cr at 2.87 Å and 1 Ga at 3.05 Å", "Ga": "10 Au at 2.66 to 3.37 Å"}, "shortest_distances_of_other_pairs_Å": {"Ga–Ga": 3.53, "Cr–Cr": 3.92}, "lowest_mixture_of_other_formulas": [{"formula": "CrAu4", "space_group": "I4/m", "share_of_atoms": 0.455, "formation_energy_eV_per_atom": -0.08, "structure_is_from": "the Materials Project"}, {"formula": "Au3Ga2", "space_group": "Pnma", "share_of_atoms": 0.455, "formation_energy_eV_per_atom": -0.187, "structure_is_from": "Alexandria"}, {"formula": "Au", "share_of_atoms": 0.091}], "energy_above_that_mixture_meV_per_atom": 48, "lower_form_from_a_second_start": {"space_group": "C2/m", "cell": {"a": 14.678, "b": 4.168, "c": 7.155, "beta": 118.89}, "sites": [["Cr", "2a", 0, 0, 0], ["Au", "4i", 0.1541, 0, 0.4316], ["Au", "4i", 0.1528, 0, 0.8719], ["Au", "4i", 0.344, 0, 0.8459], ["Au", "4i", 0.5006, 0, 0.2924], ["Ga", "4i", 0.3219, 0, 0.3227]]}}, "structure": {"cell": {"a": 14.99, "b": 3.917, "c": 6.92, "beta": 110.04}, "sites": [["Cr", "2a", 0, 0, 0], ["Au", "4i", 0.1215, 0, 0.4439], ["Au", "4i", 0.1668, 0, 0.8817], ["Au", "4i", 0.3564, 0, 0.8377], ["Au", "4i", 0.4768, 0, 0.2828], ["Ga", "4i", 0.2798, 0, 0.3192]], "relaxed_in": "r²SCAN", "before_relaxation": {"source": "a calculated one from the Alexandria database", "space_group": "C2/m", "cell": {"a": 15.014, "b": 3.151, "c": 8.319, "beta": 97.92}, "sites": [["Cr", "2a", 0, 0, 0], ["Au", "4i", 0.1089, 0, 0.4636], ["Au", "4i", 0.1778, 0, 0.9021], ["Au", "4i", 0.3627, 0, 0.8248], ["Au", "4i", 0.4644, 0, 0.2775], ["Ga", "4i", 0.2764, 0, 0.3452]]}}, "notes_on_the_results": {"notes": ["A second start reached a lower form with another magnetic state, so the kind of order isn't decided.", "The crystal's relaxation moved far from the starting structure.", "Started from a learned potential's guess instead, DFT relaxes the crystal into another form, with space group Immm and 17.42 Å³ per atom, which is 4 meV per atom lower. That form is antiferromagnetic, with moments of up to 3.76 μB within atomic spheres.", "That form is given in the lower symmetry that it has within 0.03 Å.", "Neighbours in that form: Cr has 12 Au at 2.80 to 2.95 Å [cuboctahedron]. Au1 has 3 Ga (2 at 2.64 and 1 at 2.92 Å), 1 Cr at 2.81 Å and 8 Au at 2.87 to 3.25 Å. Au2 has 3 Ga (2 at 2.63 and 1 at 2.97 Å), 1 Cr at 2.80 Å and 8 Au at 2.87 to 3.29 Å. Au3 has 8 Au (5 at 2.89, 2 at 2.90 and 1 at 2.93 Å), 2 Cr at 2.89 Å and 2 Ga at 2.98 Å [cuboctahedron]. Au4 has 2 Ga at 2.73 Å, 7 Au at 2.87 to 2.98 Å and 2 Cr at 2.95 Å. Ga has 10 Au at 2.63 to 2.98 Å.", "The other values and the later notes are of the crystal, and not of that form."]}, "run_times": {"relaxation_and_ground_state": ["The learned potential PET-OMat, first guess at the structure, which DFT may not use (11 atoms): 10 s on 4 vCPUs (AMD EPYC).", "r²SCAN single point, 2 runs (11 atoms, 60 k-points, spin-polarised): 21 to 22 s each on 4 vCPUs (Intel Xeon).", "r²SCAN single point, 51 runs (spin-polarised): from 9 s (11 atoms, 240 k-points, light settings) to 2.2 min (44 atoms, 160 k-points) on 16 vCPUs, summing to 29 min.", "r²SCAN relaxation, 15 runs (spin-polarised): from 12 s (11 atoms, 80 k-points, 3 steps) to 8.3 min (44 atoms, 160 k-points, 14 steps) on 16 vCPUs, summing to 29 min.", "r²SCAN single point with band energies (11 atoms, 600 k-points, bands at 366 k-points, spin-polarised): 43 s on 16 vCPUs (AMD EPYC).", "r²SCAN single point with density of states (11 atoms, 135 k-points, 1,080-point k-mesh for the density of states, spin-polarised): 17 s on 16 vCPUs (AMD EPYC).", "r²SCAN+SOC single point with density of states (11 atoms, 135 k-points, 1,080-point k-mesh for the density of states): 1.8 min on 16 vCPUs (AMD EPYC).", "Together these used 16 vCPU-hours."]}}